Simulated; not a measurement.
{"formula": "Sr2La3CuFe4O15", "space_group": "R-3m", "property": "electric field gradients and quadrupole couplings", "method": {"name": "r²SCAN+U (U = 3 eV on Cu and 2.5 eV on Fe)", "program": "dft", "known_error": "In our tests on 74 crystals, none a known magnet or with a U, 83 quadrupole couplings lay typically 10% from the measured ones, but small ones can be far off, and in four salts with nearly degenerate d orbitals Fe's Mössbauer splittings were mostly 1.6 to 3 times too large."}, "notes": ["The gradients are for atoms at rest. Vzz is the tensor's principal value of largest size. A coupling is the size of eQVzz/h, for the isotope's tabulated quadrupole moment Q (Stone, IAEA, INDC(NDS)-0833, 2021). A site's number counts its element's sites in the structure's order.", "The gradients are those of the magnetic state, whose order, uneven filling of the orbitals or slight distortion can give a site a gradient or an asymmetry that the structure's symmetry forbids. Where it makes a site's atoms differ, the largest is given. An NQR line leaves out the hyperfine field of that order, which would split it.", "The remaining notes are on the crystal's structure and ground state.", "r²SCAN+U can choose the wrong magnetic order, or give one to a crystal that really has none."], "caution": "The crystal's structure or ground state is in some doubt; see the notes after the results.", "values": {"sites": {"Sr": {"Vzz_1e21_V_per_m2": 0.66, "asymmetry": 0.0, "isotope": "87Sr", "quadrupole_coupling_size_MHz": 4.85, "highest_NQR_line_MHz": 0.808}, "La1": {"Vzz_1e21_V_per_m2": -1.57, "asymmetry": 0.0, "isotope": "139La", "quadrupole_coupling_size_MHz": 7.84, "highest_NQR_line_MHz": 1.68}, "La2": {"Vzz_1e21_V_per_m2": -1.14, "asymmetry": 0.0, "isotope": "139La", "quadrupole_coupling_size_MHz": 5.66, "highest_NQR_line_MHz": 1.21}, "Cu": {"Vzz_1e21_V_per_m2": 0.0}, "Fe1": {"Vzz_1e21_V_per_m2": -0.61, "asymmetry": 0.0}, "Fe2": {"Vzz_1e21_V_per_m2": 0.34, "asymmetry": 0.0}, "O1": {"Vzz_1e21_V_per_m2": 8.77, "asymmetry": 0.35, "isotope": "17O", "quadrupole_coupling_size_MHz": 5.43, "highest_NQR_line_MHz": 1.59}, "O2": {"Vzz_1e21_V_per_m2": 8.33, "asymmetry": 0.15, "isotope": "17O", "quadrupole_coupling_size_MHz": 5.16, "highest_NQR_line_MHz": 1.54}, "O3": {"Vzz_1e21_V_per_m2": 8.13, "asymmetry": 0.36, "isotope": "17O", "quadrupole_coupling_size_MHz": 5.03, "highest_NQR_line_MHz": 1.47}}}, "structure": {"cell": {"a": 5.486, "c": 33.545}, "sites": [["Sr", "6c", 0, 0, 0.4011], ["La", "3a", 0, 0, 0], ["La", "6c", 0, 0, 0.1986], ["Cu", "3b", 0, 0, 0.5], ["Fe", "6c", 0, 0, 0.1002], ["Fe", "6c", 0, 0, 0.2999], ["O", "9e", 0.5, 0, 0], ["O", "18h", 0.162, 0.838, 0.1341], ["O", "18h", 0.1668, 0.8332, 0.9341]], "relaxed_in": "r²SCAN+U (U = 3 eV on Cu and 2.5 eV on Fe)", "starting_structure": "a calculated one from the Materials Project"}, "ground_state": {"method": "r²SCAN+U", "program": "dft", "energy_above_hull_meV_per_atom": 17, "magnetic_order": "ferrimagnetic"}, "notes_on_the_results": {"notes": ["At Cu, Vzz is under 0.005 in size, and is counted as zero.", "At Sr, La1, La2, Fe1, Fe2, O1, O2 and O3, a coarser mesh of k-points may change the gradient by up to a quarter, or by 0.04 × 10²¹ V/m² where it is small.", "The remaining notes are on the crystal's structure and ground state.", "The Fe ions lie on a symmetry axis and, by a rough count from the net moment, may have their d level partly filled, and no run started from a Jahn–Teller distortion that alternates from ion to ion. So r²SCAN+U could have missed a gap that needs such a distortion, or an order of the orbitals or charges.", "The electrons with a U may settle in several states, and this is the lowest that a search found in this cell.", "The crystal comes out as a metal with its U, which suits insulators: a U favours moments, and an order of charges or orbitals that would open a gap can be missed."]}, "run_times": {"this_property": ["r²SCAN+U single point with electric field gradients, 2 runs (25 atoms, spin-polarised): 46 s (242 k-points) and 55 s (432 k-points) on 16 vCPUs (AMD EPYC)."]}}